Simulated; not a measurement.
{"material": "amorphous Hf₇₄Si₂₆ oxynitride with 11% N", "nominal_atomic_percent": {"Hf": 25.55, "N": 7.2, "O": 58.27, "Si": 8.98}, "how_its_cells_were_made": "The learned potential PET-MAD-S 1.6 cooled 6 melts of about 100 atoms (starting temperature 4100 to 4500 K) at 90 to 280 K/ps, with its pressure corrected to DFT's, to 45% of their starting temperature, and then to 300 K in a few ps. VASP, in r²SCAN+rVV10 without spin, then relaxed each glass's atoms and volume at 0 K. Springs kept the hot anions from pairing. So fast a quench leaves more disorder than a real glass has, and the composition may really crystallise or unmix.", "cell": "Number 4 of 6. One cell's values scatter about the glass's.", "atoms_in_the_cell": {"Hf": 24, "N": 6, "O": 57, "Si": 9}, "structure": {"method": "A learned potential's quench, last relaxed in r²SCAN+rVV10 by our DFT code.", "cubic_cell_side_angstrom": 10.761, "positions_angstrom": {"Hf": [[1.25, 1.68, 9.99], [0.59, 9.61, 8.05], [7.13, 5.67, 7.52], [9.07, 4.53, 4.14], [4.72, 4.98, 10.2], [6.19, 9.17, 7.0], [7.08, 2.21, 7.39], [2.23, 5.93, 8.13], [10.09, 7.04, 6.15], [6.38, 10.05, 9.88], [2.65, 8.37, 6.1], [3.77, 0.35, 7.33], [3.38, 8.53, 9.73], [8.8, 10.12, 4.42], [5.94, 4.65, 2.45], [3.42, 5.58, 4.53], [6.45, 1.77, 3.69], [9.89, 4.2, 8.36], [9.81, 7.29, 2.71], [9.25, 0.27, 1.32], [7.86, 5.52, 10.68], [6.81, 7.45, 4.33], [8.95, 8.27, 9.7], [2.7, 3.31, 2.1]], "N": [[2.08, 7.95, 8.16], [3.34, 3.71, 5.66], [8.25, 10.0, 10.65], [4.62, 9.55, 8.43], [0.46, 0.37, 0.81], [4.43, 9.54, 5.75]], "O": [[3.17, 6.37, 6.44], [2.36, 8.93, 0.99], [9.95, 2.85, 4.63], [2.28, 4.91, 3.18], [3.15, 1.51, 8.94], [7.89, 6.17, 3.25], [0.93, 3.26, 0.93], [3.3, 6.43, 9.87], [5.34, 5.95, 4.01], [5.13, 3.08, 9.82], [7.08, 1.71, 5.52], [0.32, 5.64, 7.41], [6.27, 5.87, 9.35], [6.0, 6.37, 1.08], [8.9, 8.02, 4.66], [2.06, 10.3, 6.88], [2.82, 9.74, 3.46], [5.17, 0.27, 3.44], [9.82, 4.72, 2.22], [8.04, 0.67, 3.06], [1.18, 2.13, 6.13], [7.79, 3.82, 8.46], [6.93, 4.08, 0.82], [2.09, 10.14, 9.71], [8.76, 6.18, 8.82], [3.44, 1.02, 5.27], [3.06, 2.01, 0.53], [7.09, 9.55, 5.23], [5.9, 4.28, 6.71], [6.4, 7.22, 6.38], [9.24, 2.27, 1.14], [4.13, 4.58, 1.27], [0.66, 8.44, 5.85], [8.89, 7.1, 0.71], [4.95, 2.12, 7.26], [7.12, 8.45, 8.72], [5.19, 8.66, 0.2], [6.21, 8.44, 2.73], [3.84, 7.45, 2.11], [2.02, 2.23, 3.59], [3.76, 4.48, 8.25], [0.93, 7.72, 2.49], [2.69, 7.45, 4.25], [9.96, 0.37, 5.65], [8.62, 5.37, 6.12], [0.13, 0.65, 8.7], [7.35, 3.62, 3.54], [9.53, 9.38, 2.65], [9.6, 4.39, 10.45], [9.42, 2.54, 7.13], [4.87, 3.01, 3.05], [9.67, 8.47, 7.74], [0.81, 3.41, 8.98], [10.44, 6.09, 4.37], [0.12, 8.75, 10.14], [6.86, 0.31, 8.02], [5.24, 0.69, 10.64]], "Si": [[4.0, 10.46, 4.34], [10.34, 1.93, 5.9], [2.49, 8.25, 2.69], [2.45, 2.36, 5.12], [1.13, 9.73, 0.27], [5.32, 7.78, 1.56], [10.11, 3.62, 1.07], [4.23, 1.82, 10.19], [4.4, 3.66, 6.97]]}}, "density": {"method": "The volume that VASP's r²SCAN+rVV10 gave after the learned potential's quench.", "known_error": "It was 4% from the measured density (root mean square) in 45 oxide glasses and dense films.", "g_per_cm3": 7.37}, "thermal_conductivity": {"method": "Calculated by the harmonic theory of Allen and Feldman, in r²SCAN+rVV10 without spin, by our plane-wave PAW DFT code. That relaxed the cell's atoms again at its volume, to 0.003 eV/Å, and found its force constants by perturbation theory, at 500 eV and Γ. They were interpolated to 4×4×4 wavevectors, with the long-ranged forces of the Born charges. A mode's diffusivity sums its couplings to the others by the heat flux, and we gave that sum's delta function a Gaussian's standard deviation of 1.3 meV, which is four spacings of the lower half of the modes. The modes have Bose–Einstein statistics, and the structure is frozen at every temperature. Anharmonicity, the long free paths of sound waves, any electrons' heat and a film's interfaces are left out.", "known_error": "It usually reads low, and it failed its check on films. For about 55 bulk oxide glasses at room temperature, it gave a median 0.8 of the measured value, and 0.65 to 1.1 for eight in ten. About a quarter of those were measured as diffusivities, which we multiplied by our own heat capacities. For 19 oxide and nitride films the median was 0.8 too, but that range was 0.5 to 1.6, and it predicted the changes between one laboratory's films no better than assuming none. In–Zn and In–Ga–Zn oxides read 0.45 to 0.75, and no oxide of Hf or Zr could be checked. Other temperatures are nearly unchecked, and the cold values can be much lower still, as Si₃N₄'s was at 100 K.", "at_300_k_w_per_m_k": 0.659, "along_x_y_and_z_at_300_k_w_per_m_k": [0.647, 0.665, 0.666], "by_temperature_w_per_m_k": {"100 K": 0.332, "150 K": 0.45, "200 K": 0.541, "250 K": 0.609, "300 K": 0.659, "400 K": 0.726, "500 K": 0.765, "600 K": 0.789}}, "dielectric_response": {"method": "Perturbation theory in r²SCAN+rVV10 by our DFT code, on a shifted 2×2×2 mesh, with the ions' part from the harmonic modes at Γ. One soft mode can dominate that part in a cell.", "known_error": "These weren't themselves checked against measurements. In 356 oxide cells both constants were a median 2% above those of a method in VASP, whose static constant erred by about 25% against measured oxides. That one was 1.6 to 1.8 times too high for five of nine films with much La or Zr, and only 0.4 to 0.6 of the four highest measured constants, those of Nb₂O₅, SrTa₂O₆, LaLuO₃ and a bismuth borate.", "electronic_dielectric_constant": 3.87, "static_dielectric_constant": 13.1, "mean_born_charges_e": {"Hf": 4.71, "N": -2.69, "O": -2.27, "Si": 3.63}}, "notes_on_the_results": {"remarks": ["1 of the 6 melts showed Bragg peaks at first, and ended amorphous only when cooled again, faster."]}, "run_times": ["r²SCAN+rVV10 relaxation, perturbation theory with a field and Allen–Feldman sums in our DFT code (96 atoms): 608 s on 16 vCPUs (AMD EPYC)."]}